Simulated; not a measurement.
{"formula": "TmPtSb", "space_group": "F-43m", "property": "dielectric response", "method": {"name": "r²SCAN perturbation theory, at 0 K", "program": "our DFT code", "known_error": "In our tests against measurements, in r²SCAN, electronic permittivities were typically 5% off (81 crystals), but no tested crystal had 4f in the core without being an oxide."}, "notes": ["The remaining notes are on the crystal's structure and ground state.", "Tm is calculated as trivalent, with its 4f electrons held in the core, so their moment and levels are left out. Its PAW file is pslibrary's, regenerated with an added f projector that was set by agreement with VASP.", "Tm's empty 4f level may really lie below the conduction band, and narrow the gap.", "The ground state's band edges weren't searched for again with spin–orbit coupling, so its gap with that may be too wide. The ground state's two gaps alone don't show whether spin–orbit coupling has inverted the bands.", "With spin–orbit coupling a gap in r²SCAN is usually too narrow, unless the bands are inverted, so it needn't be nearer the real one than the gap without.", "The ground state's values with spin–orbit coupling are our DFT code's without it, plus the changes that VASP finds in r²SCAN, since our DFT code can't add it with our PAW files that hold 4f electrons in the core."], "caution": "Some of these results are doubtful; see the notes after them.", "structure": {"cell": {"a": 6.511}, "sites": [["Tm", "4a", 0, 0, 0], ["Pt", "4c", 0.25, 0.25, 0.25], ["Sb", "4b", 0.5, 0.5, 0.5]], "relaxed_in": "r²SCAN", "starting_structure": "a calculated one from the Materials Project"}, "values": {"static_permittivity": null, "electronic_permittivity": null, "ionic_permittivity": null, "refractive_index": null, "principal_refractive_indices": null, "birefringence": null, "reflectance_below_the_gap": null, "electronic_polarisability_Å3_per_formula_unit": null, "static_permittivity_tensor": null, "electronic_permittivity_tensor": null, "born_charges_e": null, "infrared_active_frequencies_cm-1": null, "permittivity_that_each_adds": null, "other_optical_frequencies_cm-1": null, "highest_polar_longitudinal_frequency_cm-1": null}, "ground_state": {"method": "r²SCAN", "program": "our DFT code", "energy_above_hull_meV_per_atom": 0, "magnetic_order_without_4f_moments": "none"}, "notes_on_the_results": {"notes": ["The k-mesh may be coarse for the vibrations. It wasn't refined further, since a small error in their forces would change the static permittivity by under 4%.", "The numbers that follow are only as calculated, and are too unsure to count as results. In r²SCAN the least direct gap is only 0.29 eV, under our limit of 0.3 eV, below which the response to a field may not be converged.", "Electronic permittivity ε∞, with the ions held: 18.67. Well below the gap and above the vibrations, the mean gives a refractive index of 4.321. The least direct gap is only 0.29 eV in r²SCAN, whose gaps are usually too narrow, so the electronic permittivity and the figures that grow with it may be too large. In our tests r²SCAN's ε∞ was 7% above measurement in GaAs, but 29% in Cu₂O, whose band edge has d states.", "Born charges in e, as means over directions: Tm +1.79, Pt −1.96, Sb +0.18.", "Static permittivity, with the ions free and the cell held: 20.2. Of the 1.52 that the ions add to the mean permittivity, 1.21 comes from the vibration at 131 cm⁻¹ (kinetic energy 59% Pt, 25% Sb and 16% Tm) and 0.31 from that at 150 cm⁻¹ (50% Sb and 49% Tm). The polar vibrations' mean frequency, weighted by what each adds and taken over inverse squares, is 134 cm⁻¹.", "Optical vibrations at Γ, without the longitudinal shift, in cm⁻¹: 131* (×3), 150* (×3). Those marked * are infrared-active. The lowest optical vibration's kinetic energy is 59% Pt, 25% Sb and 16% Tm, and the highest one's 50% Sb and 49% Tm. With the field that a long polar wave brings, the highest frequency in any direction is 151 cm⁻¹, and that vibration's kinetic energy is 57% Tm and 39% Sb.", "Spin–orbit coupling more than halves the gap in r²SCAN, so these values, which leave it out, may be far off.", "The remaining notes are on the crystal's structure and ground state.", "Without spin–orbit coupling, a narrow gap in r²SCAN of a compound of Sb, Te, Hg or Tl can be too wide as well as too narrow."]}, "run_times": {"this_property": ["Our DFT code, r²SCAN DFPT Γ-point phonons, permittivity and Born charges with their ground state (3 atoms, 8×8×8 k-mesh, 10×10×10 non-uniform k-mesh for the field's response in a reduced basis): 2.1 min on 4 vCPUs (AMD EPYC)."]}}